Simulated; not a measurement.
{"formula": "Sr3CuPtO6", "space_group": "C2/c", "property": "surface energy and band edges", "of": {"face": "(1 1 0)", "terminations": ["SrO, with O at 0.19 Å beneath it as cut", "O, with Sr at 0.15 Å beneath it as cut"]}, "method": {"name": "r²SCAN on a slab", "program": "dft"}, "notes": ["Those differ slightly, which adds to the error of any difference between the runs, and can by itself fail a check.", "The cut breaks 22.2 Sr–O (2.46 to 2.85 Å), 2.2 Cu–O (1.98 Å) and 2.2 Pt–O (2.03 Å) bonds per nm², for the two new faces together.", "The slab's two sides differ, so its energy and stress are their means, and any pair of numbers is in the order of the terminations.", "The slab is bare and stoichiometric. A learned potential (PET-OMat) chose its cut.", "The values leave out spin–orbit coupling.", "The remaining notes are on the crystal's structure and ground state.", "r²SCAN can choose the wrong magnetic order, or give one to a crystal that really has none."], "caution": "Some of these results are doubtful; see the notes after them.", "values": {"mean_surface_energy_J_per_m2": null, "ionisation_energy_eV": null, "electron_affinity_eV": null}, "structure": {"cell": {"a": 9.344, "b": 9.744, "c": 6.687, "beta": 91.55}, "sites": [["Sr", "4e", 0, 0.1008, 0.25], ["Sr", "8f", 0.1855, 0.426, 0.3768], ["Cu", "4e", 0, 0.6943, 0.25], ["Pt", "4c", 0.25, 0.25, 0], ["O", "8f", 0.0557, 0.3382, 0.0358], ["O", "8f", 0.146, 0.072, 0.9288], ["O", "8f", 0.2091, 0.3134, 0.7151]], "relaxed_in": "r²SCAN", "starting_structure": "a measured one from the Crystallography Open Database", "slab": {"atoms": 132, "thickness_A": 20.2, "surface_cell": {"a": 9.41, "b": 9.59, "gamma": 90.5}}}, "ground_state": {"method": "r²SCAN", "program": "dft", "energy_above_hull_meV_per_atom": 0, "magnetic_order": "antiferromagnetic"}, "notes_on_the_results": {"notes": ["As cut, the slab has an electric field inside, from a polar cut or from charge that passes between its sides, and it wasn't relaxed. Another termination of this face needn't have one. Such a field tilts a slab's levels, and makes its energy depend on its thickness. So its figures are unreliable, and none is given as a value.", "The remaining notes are on the crystal's structure and ground state.", "Without a U, the gap in r²SCAN of a compound with moments on an open d shell can be several times too narrow."], "on_the_method": {"known_error": "None applies, since it gives no value."}}, "run_times": {"this_property": ["The learned potential PET-OMat, first guess at the structure, which DFT may not use (44 atoms): 9 s on 4 vCPUs (Intel Xeon).", "The learned potential PET-OMat, screening and relaxations of candidate slabs, 4 runs: from 2.4 min (at most 96 atoms, 1 face) to 14 min (at most 200 atoms, 10 faces) on 16 vCPUs, summing to 22 min.", "r²SCAN relaxation in a fixed cell, 8 runs (spin-polarised, cell with vacuum): from 1.7 min (88 atoms, 6 k-points, 5 steps) to 7.6 min (132 atoms, 8 k-points, 7 steps) on 16 vCPUs (AMD EPYC), summing to 39 min.", "r²SCAN single point, 20 runs (spin-polarised): from 29 s (44 atoms, 3×3×3 k-mesh) to 13 min (132 atoms, 15 k-points, cell with vacuum) on 16 vCPUs (AMD EPYC), summing to 68 min.", "r²SCAN single point (132 atoms, 36 k-points, spin-polarised, cell with vacuum): 22 min on 32 vCPUs (Intel Xeon).", "r²SCAN single point with band energies, 4 runs (spin-polarised): from 18 s (44 atoms, 12 k-points, bands at 1 k-point) to 65 min (132 atoms, 15 k-points, bands at 17 k-points, cell with vacuum) on 16 vCPUs, summing to 80 min.", "HSE06 single point with band energies (44 atoms, 12 k-points, bands at 4 k-points, spin-polarised): 81 s on 32 vCPUs (AMD EPYC).", "HSE06 single point (88 atoms, 4 k-points, spin-polarised, cell with vacuum): 88 min on 32 vCPUs (AMD EPYC).", "HSE06 single point, 2 runs (88 atoms, spin-polarised, cell with vacuum): 10 min (4 k-points) and 21 min (6 k-points) on 16 vCPUs (AMD EPYC).", "HSE06 single point (88 atoms, 6 k-points, spin-polarised, cell with vacuum): 11 min on 32 vCPUs (AMD EPYC).", "r²SCAN single point (132 atoms, 15 k-points, spin-polarised, cell with vacuum): 14 min on 32 vCPUs (AMD EPYC).", "r²SCAN single point with band energies (132 atoms, 15 k-points, bands at 17 k-points, spin-polarised, cell with vacuum): 41 min on 32 vCPUs (AMD EPYC).", "Together these used 158 vCPU-hours.", "These runs were for 6 cuts of its faces together."]}}